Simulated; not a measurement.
{"formula": "Y5Ru2Zn", "space_group": "I4/mcm", "property": "Mössbauer parameters", "of": {"nucleus": "99Ru"}, "method": {"name": "r²SCAN", "program": "dft", "known_error": "In our tests its isomer shifts missed 11 measured ones by 0.06 mm/s on average, of a range of 1.9."}, "notes": ["The parameters are for atoms at rest. Velocities are for the γ ray of 89.4 keV. The coupling is eQVzz, for the excited level's tabulated quadrupole moment Q of +231 mb (Stone, IAEA, INDC(NDS)-0833, 2021).", "The isomer shift is against Ru metal, from the density at the nucleus by a straight line that is fitted to the measured shifts of 11 sites. Four of those are complex ions, which we calculated in salts of our own choice. We haven't compared this nucleus's calculated couplings with measured ones."], "caution": "The crystal's structure or ground state is in some doubt; see the notes after the results.", "structure": {"cell": {"a": 7.682, "c": 13.22}, "sites": [["Y", "4c", 0, 0, 0], ["Y", "16l", 0.1612, 0.6612, 0.1366], ["Ru", "8h", 0.3593, 0.8593, 0], ["Zn", "4a", 0, 0, 0.25]], "relaxed_in": "r²SCAN", "starting_structure": "a calculated one from the Alexandria database"}, "values": {"sites": {"Ru": {"isomer_shift_mm_per_s": 0.23, "quadrupole_coupling_mm_per_s": -0.4, "Vzz_1e21_V_per_m2": -5.12, "asymmetry": 0.16, "Vzz_axis": "at right angles to c (towards a neighbouring Ru)"}}}, "ground_state": {"method": "r²SCAN", "program": "dft", "energy_above_hull_meV_per_atom": 34, "magnetic_order": "none"}, "notes_on_the_results": {"notes": ["By Löwdin's projections, Ru's d orbitals hold 7.63 electrons, and dxy + dx²−y² − (dxz + dyz)/2 − dz² is +0.05, with z along the axis of Vzz. These counts move charge from anions to cations, so they compare only between sites with like neighbours, and to about 0.03 electron. A positive imbalance makes Vzz more positive, but uneven p orbitals, which aren't counted, often outweigh it.", "The remaining notes are on the crystal's structure and ground state.", "No moments are counted, by the atomic spheres and the net moment, but the run that gives the ground state's energy is spin-polarised, which the real crystal may not be. Its spin density's absolute value adds up to 0.06 μB per atom. Other results here may be for a state without spin."]}, "run_times": {"this_property": ["r²SCAN single point with electric field gradients (16 atoms, 600 k-points): 10 s on 16 vCPUs (AMD EPYC).", "r²SCAN single point with electric field gradients (16 atoms, 245 k-points): 36 s on 4 vCPUs (Intel Xeon).", "r²SCAN single point (16 atoms, 245 k-points, spin-polarised): 87 s on 16 vCPUs (Intel Xeon).", "Together these used 28 vCPU-minutes."]}}